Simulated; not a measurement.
{"formula": "CaMgCu", "space_group": "P2_1/c", "property": "relaxed structure and formation energy", "method": {"name": "r²SCAN", "program": "dft", "known_error": "On alloys and other crystals with few anions or none in our tests, it missed measured formation enthalpies by 0.05 eV per atom and volumes by 1.5% on average. Its competing phases and elements may have used any of our builds. Put on one zero, their energies agreed within 0.13 meV per atom in nine of ten, but about one magnetic run in fifty ended in another state."}, "notes": ["A learned potential took the relaxation's first steps, and DFT finished it. No distortion of lower symmetry was looked for, except any that an order of spins or orbitals brings, so the crystal may be unstable against one.", "The hull is built from a list of measured and predicted phases of these elements, in the same method. Most of those were relaxed by a learned potential and then loosely by DFT, which in a few left the potential's cell as it was.", "In our tests the cohesive energies of 22 transition metals missed by 0.4 eV per atom on average, and a compound carries its elements' errors in proportion.", "The states at the Fermi level are averaged over about 0.1 eV.", "The formation energy is relative to fcc Ca, hcp Mg and fcc Cu."], "values": {"formation_energy_eV_per_atom": -0.105, "energy_above_hull_meV_per_atom": 17, "cohesive_energy_eV_per_atom": 2.67, "band_gap_eV": 0.0, "states_at_fermi_level_per_eV_per_atom": 0.51, "unenhanced_sommerfeld_coefficient_mJ_per_K2_per_mol_of_atoms": 1.19, "density_g_per_cm3": 3.08, "volume_Å3_per_atom": 23.0, "magnetic_order": "none", "dimensions_of_bonding": 3, "is_polar": false, "nearest_neighbours_Å": {"Cu–Cu": 2.46, "Mg–Cu": 2.75, "Ca–Cu": 3.01}, "neighbours": {"Ca": "5 Cu at 3.01 to 3.15 Å, 6 Mg at 3.41 to 3.52 Å and 3 Ca (2 at 3.66 and 1 at 3.71 Å)", "Mg": "3 Cu (1 at 2.75 and 2 at 2.76 Å), 3 Mg (1 at 3.19 and 2 at 3.27 Å) and 6 Ca at 3.41 to 3.52 Å [distorted anticuboctahedron]", "Cu": "1 Cu at 2.46 Å, 3 Mg (1 at 2.75 and 2 at 2.76 Å) and 5 Ca at 3.01 to 3.15 Å"}, "lowest_mixture_of_other_formulas": [{"formula": "CaMg2", "space_group": "P6_3/mmc", "share_of_atoms": 0.5, "formation_energy_eV_per_atom": -0.131, "structure_is_from": "the Materials Project"}, {"formula": "CaCu5", "space_group": "P6/mmm", "share_of_atoms": 0.25, "formation_energy_eV_per_atom": -0.115, "structure_is_from": "the Materials Project"}, {"formula": "CaCu", "space_group": "P2_1/m", "share_of_atoms": 0.25, "formation_energy_eV_per_atom": -0.108, "structure_is_from": "the Materials Project"}], "energy_above_that_mixture_meV_per_atom": 17}, "structure": {"cell": {"a": 6.482, "b": 5.716, "c": 7.986, "beta": 111.13}, "sites": [["Ca", "4e", 0.1648, 0.1074, 0.3681], ["Mg", "4e", 0.4178, 0.61, 0.3036], ["Cu", "4e", 0.1764, 0.5999, 0.525]], "relaxed_in": "r²SCAN", "before_relaxation": {"source": "a calculated one from the Alexandria database", "space_group": "P2_1/c", "cell": {"a": 6.446, "b": 5.795, "c": 8.037, "beta": 111.3}, "sites": [["Ca", "4e", 0.1659, 0.1101, 0.3679], ["Mg", "4e", 0.4173, 0.6111, 0.3017], ["Cu", "4e", 0.1779, 0.6035, 0.5247]]}}, "notes_on_the_results": {"notes": ["Another structure of this formula, one from Alexandria in space group Pnma, lies 1 meV per atom above the crystal, which counts as a tie, and its volume is about 2% smaller.", "No lower state came from starting with parallel spins."]}, "run_times": {"relaxation_and_ground_state": ["The learned potential PET-MAD, first guess at the structure, which DFT may not use (12 atoms): 14 s on 4 vCPUs (Intel Xeon).", "r²SCAN single point, 2 runs (12 atoms): 11 s (120 k-points, light settings) and 19 s (36 k-points, spin-polarised) on 4 vCPUs (AMD EPYC).", "r²SCAN single point, 3 runs (12 atoms): from 13 s (336 k-points) to 15 s (120 k-points, spin-polarised, light settings) on 16 vCPUs (AMD EPYC), summing to 42 s.", "r²SCAN relaxation, 2 runs (12 atoms, 5 steps): 15 s (150 k-points) and 25 s (336 k-points) on 16 vCPUs.", "r²SCAN single point with band energies (12 atoms, 160 k-points, bands at 260 k-points): 25 s on 16 vCPUs (AMD EPYC).", "Together these used 31 vCPU-minutes."]}}